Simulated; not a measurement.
{"material": "amorphous La₁O₀.₉₁N₀.₃₉ on 4H-SiC", "family": "amorphous insulators on GaN and silicon carbide", "design": {"channel": "4H-SiC", "host": "La", "guest": null, "share": 0.3, "nitrogen": 0.3}, "what": "one periodic stack of amorphous La₁O₀.₉₁N₀.₃₉ and 4H-SiC(0001), with two interfaces", "formula": "La38C120H24N18O42Si120", "method": "Quenched from the melt with the learned potential PET-MAD, and partly relaxed in r²SCAN with the channel's inner planes held. The barriers use this stack's line-up, HSE06 edges for the channel, and dielectric-dependent PBE0 edges for the vibrating glass. The channel is two mirrored halves, whose backs are capped with hydrogen and face each other across a gap.", "check_against_measurements": {"summary": "Barriers for holes were compared with 18 photoemission values from three groups, mostly of simple oxides on GaN. A change of insulator within one group's values was 0.63 eV off, against 1.03 eV for predicting no change, but among the metal oxides alone it was hardly better than predicting no change. Barriers for electrons failed the same check (1.6 eV off, no better than no change), and oxynitrides, the interface's own dipole and the other properties are unchecked.", "properties": {"barrier for holes": {"bar": "missed, with an error in a change of 0.63 eV, where 0.5 was allowed and predicting no change gives 1.03", "least_change_taken_as_resolved": "0.65 eV"}}, "failed": {"barrier for electrons": "an error in a change of 1.63 eV, against a bar of 0.50 and 1.60 for predicting no change"}}, "known_limit": "Against 12 measured cases on GaN and SiC, ten of this method's conduction edges were within about 0.8 eV, as often high as low. MgO's was about 3 eV too low, and that of an oxide of Al and Ti 1.5 eV too high. So a change in the barrier for electrons between insulators was no better than predicting none.", "caveats": ["By our own rule, a cell is partly crystallised if its cations' strongest Bragg peak is over half a perfect crystal's. Glassy ones have 0.15 to 0.4 of it, and some lie between.", "The hybrid's gaps of these glasses can miss those of real films by about 2 eV either way. Silica's is 9.9 eV against a measured 8.9 (Afanas'ev and Stesmans, 2000), and MgO's barriers on GaN are 2.3 eV for holes and 0.1 for electrons, against a measured 1.2 and 2.8 (Supardan and colleagues, 2019)."], "quench_ps": 13.8, "partly_crystallised": false, "strongest_bragg_peak_of_the_cations": 0.385, "barriers_ev": {"electrons": -0.02, "holes": -0.317}, "r2scan_gap_at_one_k_point_ev": 0.373, "largest_force_left_ev_angstrom": 0.257, "structure_from_learned_potential": {"lattice_angstrom": [[9.228, 5.328, 0.0], [-9.228, 5.328, 0.0], [0.0, 0.0, 48.682]], "sites_fractional": [["Si", 0.0106, 0.5126, 0.566], ["Si", 0.1655, 0.8426, 0.5613], ["Si", 0.9905, 0.9943, 0.5631], ["Si", 0.1654, 0.3344, 0.5646], ["Si", 0.3338, 0.6696, 0.5618], ["Si", 0.3317, 0.1681, 0.5646], ["Si", 0.5102, 0.5012, 0.5666], ["Si", 0.6663, 0.8359, 0.563], ["Si", 0.4961, 0.0007, 0.5639], ["Si", 0.6722, 0.3342, 0.5639], ["Si", 0.8346, 0.6667, 0.5563], ["Si", 0.8343, 0.1696, 0.5647], ["C", 0.17, 0.6746, 0.5496], ["C", 0.3346, 0.0054, 0.5495], ["C", 0.1625, 0.1649, 0.5513], ["C", 0.3373, 0.5001, 0.5519], ["C", 0.5009, 0.8362, 0.55], ["C", 0.5026, 0.3339, 0.5512], ["C", 0.6674, 0.6689, 0.5499], ["C", 0.8308, 0.0024, 0.5498], ["C", 0.6666, 0.166, 0.5507], ["C", 0.8373, 0.5007, 0.5501], ["C", 0.9974, 0.8347, 0.5479], ["C", 0.0014, 0.3386, 0.5515], ["Si", 0.1675, 0.6676, 0.5112], ["Si", 0.3343, 0.0016, 0.5112], ["Si", 0.1658, 0.1666, 0.512], ["Si", 0.3341, 0.5, 0.5122], ["Si", 0.4998, 0.834, 0.5113], ["Si", 0.5, 0.3331, 0.5122], ["Si", 0.6659, 0.6666, 0.5108], ["Si", 0.8329, 0.0011, 0.5114], ["Si", 0.6664, 0.1662, 0.5118], ["Si", 0.8343, 0.4993, 0.511], ["Si", 0.9998, 0.834, 0.5098], ["Si", 0.0002, 0.3343, 0.5123], ["C", 0.1667, 0.5, 0.4984], ["C", 0.3333, 0.8333, 0.4984], ["C", 0.1667, 1.0, 0.4984], ["C", 0.3333, 0.3333, 0.4984], ["C", 0.5, 0.6667, 0.4984], ["C", 0.5, 0.1667, 0.4984], ["C", 0.6667, 0.5, 0.4984], ["C", 0.8333, 0.8333, 0.4984], ["C", 0.6667, 1.0, 0.4984], ["C", 0.8333, 0.3333, 0.4984], ["C", 0.0, 0.6667, 0.4984], ["C", 0.0, 0.1667, 0.4984], ["Si", 0.1667, 0.5, 0.4595], ["Si", 0.3333, 0.8333, 0.4595], ["Si", 0.1667, 1.0, 0.4595], ["Si", 0.3333, 0.3333, 0.4595], ["Si", 0.5, 0.6667, 0.4595], ["Si", 0.5, 0.1667, 0.4595], ["Si", 0.6667, 0.5, 0.4595], ["Si", 0.8333, 0.8333, 0.4595], ["Si", 0.6667, 1.0, 0.4595], ["Si", 0.8333, 0.3333, 0.4595], ["Si", 0.0, 0.6667, 0.4595], ["Si", 0.0, 0.1667, 0.4595], ["C", 0.1667, 0.6667, 0.4465], ["C", 0.3333, 0.0, 0.4465], ["C", 0.1667, 0.1667, 0.4465], ["C", 0.3333, 0.5, 0.4465], ["C", 0.5, 0.8333, 0.4465], ["C", 0.5, 0.3333, 0.4465], ["C", 0.6667, 0.6667, 0.4465], ["C", 0.8333, 0.0, 0.4465], ["C", 0.6667, 0.1667, 0.4465], ["C", 0.8333, 0.5, 0.4465], ["C", 0.0, 0.8333, 0.4465], ["C", 0.0, 0.3333, 0.4465], ["Si", 0.1667, 0.6667, 0.4077], ["Si", 0.3333, 0.0, 0.4077], ["Si", 0.1667, 0.1667, 0.4077], ["Si", 0.3333, 0.5, 0.4077], ["Si", 0.5, 0.8333, 0.4077], ["Si", 0.5, 0.3333, 0.4077], ["Si", 0.6667, 0.6667, 0.4077], ["Si", 0.8333, 0.0, 0.4077], ["Si", 0.6667, 0.1667, 0.4077], ["Si", 0.8333, 0.5, 0.4077], ["Si", 0.0, 0.8333, 0.4077], ["Si", 0.0, 0.3333, 0.4077], ["C", 1.0, 0.5, 0.3949], ["C", 0.1667, 0.8333, 0.3949], ["C", 0.0, 0.0, 0.3949], ["C", 0.1667, 0.3333, 0.3949], ["C", 0.3333, 0.6667, 0.3949], ["C", 0.3333, 0.1667, 0.3949], ["C", 0.5, 0.5, 0.3949], ["C", 0.6667, 0.8333, 0.3949], ["C", 0.5, 1.0, 0.3949], ["C", 0.6667, 0.3333, 0.3949], ["C", 0.8333, 0.6667, 0.3949], ["C", 0.8333, 0.1667, 0.3949], ["Si", 1.0, 0.5, 0.356], ["Si", 0.1667, 0.8333, 0.356], ["Si", 0.0, 0.0, 0.356], ["Si", 0.1667, 0.3333, 0.356], ["Si", 0.3333, 0.6667, 0.356], ["Si", 0.3333, 0.1667, 0.356], ["Si", 0.5, 0.5, 0.356], ["Si", 0.6667, 0.8333, 0.356], ["Si", 0.5, 1.0, 0.356], ["Si", 0.6667, 0.3333, 0.356], ["Si", 0.8333, 0.6667, 0.356], ["Si", 0.8333, 0.1667, 0.356], ["C", 0.1667, 0.6667, 0.3431], ["C", 0.3333, 0.0, 0.3431], ["C", 0.1667, 0.1667, 0.3431], ["C", 0.3333, 0.5, 0.3431], ["C", 0.5, 0.8333, 0.3431], ["C", 0.5, 0.3333, 0.3431], ["C", 0.6667, 0.6667, 0.3431], ["C", 0.8333, 0.0, 0.3431], ["C", 0.6667, 0.1667, 0.3431], ["C", 0.8333, 0.5, 0.3431], ["C", 0.0, 0.8333, 0.3431], ["C", 0.0, 0.3333, 0.3431], ["H", 0.1667, 0.6667, 0.3211], ["H", 0.3333, 0.0, 0.3211], ["H", 0.1667, 0.1667, 0.3211], ["H", 0.3333, 0.5, 0.3211], ["H", 0.5, 0.8333, 0.3211], ["H", 0.5, 0.3333, 0.3211], ["H", 0.6667, 0.6667, 0.3211], ["H", 0.8333, 0.0, 0.3211], ["H", 0.6667, 0.1667, 0.3211], ["H", 0.8333, 0.5, 0.3211], ["H", 0.0, 0.8333, 0.3211], ["H", 0.0, 0.3333, 0.3211], ["Si", 0.0172, 0.502, 0.0013], ["Si", 0.1654, 0.8341, 0.9995], ["Si", 0.9987, 0.0008, 0.9991], ["Si", 0.1609, 0.3377, 0.0003], ["Si", 0.3253, 0.6652, 0.0024], ["Si", 0.3347, 0.1733, 0.9976], ["Si", 0.501, 0.5185, 0.9982], ["Si", 0.6692, 0.8363, 0.0014], ["Si", 0.5038, 0.0035, 0.9984], ["Si", 0.6726, 0.3384, 0.9988], ["Si", 0.8343, 0.6697, 0.9991], ["Si", 0.8348, 0.1702, 0.0009], ["C", 0.1673, 0.674, 0.0149], ["C", 0.3349, 0.0047, 0.011], ["C", 0.1669, 0.1706, 0.0111], ["C", 0.3298, 0.5013, 0.0135], ["C", 0.4989, 0.8347, 0.0122], ["C", 0.5029, 0.3424, 0.0102], ["C", 0.6702, 0.6702, 0.0137], ["C", 0.8358, 0.004, 0.0134], ["C", 0.6657, 0.1694, 0.0128], ["C", 0.8416, 0.5039, 0.0112], ["C", 0.0003, 0.836, 0.0125], ["C", 0.9987, 0.3329, 0.0151], ["Si", 0.1666, 0.6679, 0.0528], ["Si", 0.3339, 0.0013, 0.0508], ["Si", 0.1667, 0.1675, 0.051], ["Si", 0.3327, 0.5, 0.052], ["Si", 0.4996, 0.8333, 0.0517], ["Si", 0.5004, 0.3351, 0.0505], ["Si", 0.6673, 0.6672, 0.0519], ["Si", 0.8336, 0.0004, 0.0519], ["Si", 0.6667, 0.1672, 0.0516], ["Si", 0.8349, 0.5006, 0.0511], ["Si", 0.9998, 0.8337, 0.0514], ["Si", 0.9993, 0.3328, 0.0527], ["C", 0.1667, 0.5, 0.0645], ["C", 0.3333, 0.8333, 0.0645], ["C", 0.1667, 1.0, 0.0645], ["C", 0.3333, 0.3333, 0.0645], ["C", 0.5, 0.6667, 0.0645], ["C", 0.5, 0.1667, 0.0645], ["C", 0.6667, 0.5, 0.0645], ["C", 0.8333, 0.8333, 0.0645], ["C", 0.6667, 1.0, 0.0645], ["C", 0.8333, 0.3333, 0.0645], ["C", 0.0, 0.6667, 0.0645], ["C", 0.0, 0.1667, 0.0645], ["Si", 0.1667, 0.5, 0.1034], ["Si", 0.3333, 0.8333, 0.1034], ["Si", 0.1667, 1.0, 0.1034], ["Si", 0.3333, 0.3333, 0.1034], ["Si", 0.5, 0.6667, 0.1034], ["Si", 0.5, 0.1667, 0.1034], ["Si", 0.6667, 0.5, 0.1034], ["Si", 0.8333, 0.8333, 0.1034], ["Si", 0.6667, 1.0, 0.1034], ["Si", 0.8333, 0.3333, 0.1034], ["Si", 0.0, 0.6667, 0.1034], ["Si", 0.0, 0.1667, 0.1034], ["C", 0.1667, 0.6667, 0.1164], ["C", 0.3333, 0.0, 0.1164], ["C", 0.1667, 0.1667, 0.1164], ["C", 0.3333, 0.5, 0.1164], ["C", 0.5, 0.8333, 0.1164], ["C", 0.5, 0.3333, 0.1164], ["C", 0.6667, 0.6667, 0.1164], ["C", 0.8333, 0.0, 0.1164], ["C", 0.6667, 0.1667, 0.1164], ["C", 0.8333, 0.5, 0.1164], ["C", 0.0, 0.8333, 0.1164], ["C", 0.0, 0.3333, 0.1164], ["Si", 0.1667, 0.6667, 0.1552], ["Si", 0.3333, 0.0, 0.1552], ["Si", 0.1667, 0.1667, 0.1552], ["Si", 0.3333, 0.5, 0.1552], ["Si", 0.5, 0.8333, 0.1552], ["Si", 0.5, 0.3333, 0.1552], ["Si", 0.6667, 0.6667, 0.1552], ["Si", 0.8333, 0.0, 0.1552], ["Si", 0.6667, 0.1667, 0.1552], ["Si", 0.8333, 0.5, 0.1552], ["Si", 0.0, 0.8333, 0.1552], ["Si", 0.0, 0.3333, 0.1552], ["C", 1.0, 0.5, 0.168], ["C", 0.1667, 0.8333, 0.168], ["C", 0.0, 0.0, 0.168], ["C", 0.1667, 0.3333, 0.168], ["C", 0.3333, 0.6667, 0.168], ["C", 0.3333, 0.1667, 0.168], ["C", 0.5, 0.5, 0.168], ["C", 0.6667, 0.8333, 0.168], ["C", 0.5, 1.0, 0.168], ["C", 0.6667, 0.3333, 0.168], ["C", 0.8333, 0.6667, 0.168], ["C", 0.8333, 0.1667, 0.168], ["Si", 1.0, 0.5, 0.2069], ["Si", 0.1667, 0.8333, 0.2069], ["Si", 0.0, 0.0, 0.2069], ["Si", 0.1667, 0.3333, 0.2069], ["Si", 0.3333, 0.6667, 0.2069], ["Si", 0.3333, 0.1667, 0.2069], ["Si", 0.5, 0.5, 0.2069], ["Si", 0.6667, 0.8333, 0.2069], ["Si", 0.5, 1.0, 0.2069], ["Si", 0.6667, 0.3333, 0.2069], ["Si", 0.8333, 0.6667, 0.2069], ["Si", 0.8333, 0.1667, 0.2069], ["C", 0.1667, 0.6667, 0.2198], ["C", 0.3333, 0.0, 0.2198], ["C", 0.1667, 0.1667, 0.2198], ["C", 0.3333, 0.5, 0.2198], ["C", 0.5, 0.8333, 0.2198], ["C", 0.5, 0.3333, 0.2198], ["C", 0.6667, 0.6667, 0.2198], ["C", 0.8333, 0.0, 0.2198], ["C", 0.6667, 0.1667, 0.2198], ["C", 0.8333, 0.5, 0.2198], ["C", 0.0, 0.8333, 0.2198], ["C", 0.0, 0.3333, 0.2198], ["H", 0.1667, 0.6667, 0.2418], ["H", 0.3333, 0.0, 0.2418], ["H", 0.1667, 0.1667, 0.2418], ["H", 0.3333, 0.5, 0.2418], ["H", 0.5, 0.8333, 0.2418], ["H", 0.5, 0.3333, 0.2418], ["H", 0.6667, 0.6667, 0.2418], ["H", 0.8333, 0.0, 0.2418], ["H", 0.6667, 0.1667, 0.2418], ["H", 0.8333, 0.5, 0.2418], ["H", 0.0, 0.8333, 0.2418], ["H", 0.0, 0.3333, 0.2418], ["La", 0.3318, 0.9769, 0.933], ["O", 0.5417, 0.7419, 0.9029], ["O", 0.3195, 0.3973, 0.9179], ["O", 0.8913, 0.4056, 0.9095], ["La", 0.2275, 0.7741, 0.6238], ["O", 0.9397, 0.6757, 0.8421], ["La", 0.072, 0.8871, 0.8756], ["N", 0.9932, 0.0358, 0.7819], ["O", 0.6823, 0.3399, 0.9652], ["La", 0.2394, 0.1714, 0.7633], ["N", 0.8655, 0.0685, 0.9187], ["La", 0.5223, 0.2939, 0.6289], ["O", 0.6963, 0.3406, 0.5967], ["O", 0.3326, 0.4009, 0.783], ["N", 0.963, 0.6472, 0.7796], ["O", 0.1891, 0.6119, 0.8398], ["La", 0.0258, 0.7116, 0.6823], ["La", 0.2629, 0.0941, 0.6901], ["O", 0.6494, 0.1853, 0.6531], ["La", 0.8564, 0.96, 0.6874], ["O", 0.8634, 0.9174, 0.8575], ["O", 0.288, 0.6957, 0.7782], ["O", 0.8828, 0.751, 0.9076], ["O", 0.8347, 0.7415, 0.7091], ["La", 0.9408, 0.8213, 0.7521], ["La", 0.7475, 0.541, 0.8075], ["O", 0.6192, 0.9851, 0.7101], ["O", 0.0134, 0.3623, 0.7801], ["La", 0.1538, 0.4028, 0.816], ["La", 0.7674, 0.8368, 0.9395], ["La", 0.6241, 0.566, 0.6871], ["N", 0.122, 0.5509, 0.6652], ["N", 0.1151, 0.5018, 0.9692], ["O", 0.427, 0.7645, 0.6385], ["N", 0.6648, 0.7611, 0.6605], ["O", 0.2373, 0.087, 0.9019], ["La", 0.9325, 0.471, 0.8636], ["La", 0.9042, 0.3812, 0.6329], ["O", 0.4824, 0.9892, 0.5973], ["La", 0.453, 0.6231, 0.7636], ["O", 0.1484, 0.8678, 0.5931], ["La", 0.7833, 0.7172, 0.6232], ["La", 0.7628, 0.892, 0.8109], ["O", 0.1684, 0.3356, 0.5983], ["O", 0.828, 0.6703, 0.9656], ["La", 0.8023, 0.0841, 0.8732], ["La", 0.5497, 0.0906, 0.8127], ["O", 0.3318, 0.0166, 0.783], ["La", 0.8872, 0.1501, 0.7554], ["La", 0.6787, 0.2193, 0.6992], ["N", 0.4494, 0.1597, 0.7234], ["La", 0.0738, 0.5585, 0.7493], ["N", 0.5387, 0.5112, 0.6012], ["La", 0.1176, 0.1833, 0.9322], ["La", 0.3912, 0.8168, 0.8717], ["La", 0.7399, 0.1896, 0.9358], ["La", 0.982, 0.6261, 0.9344], ["La", 0.6758, 0.6675, 0.8747], ["O", 0.7033, 0.7146, 0.7734], ["O", 0.3293, 0.1771, 0.9635], ["O", 0.6057, 0.4417, 0.8938], ["O", 0.9612, 0.9641, 0.5958], ["N", 0.547, 0.0809, 0.9008], ["O", 0.8332, 0.1655, 0.5982], ["O", 0.9202, 0.334, 0.7206], ["N", 0.5008, 0.5626, 0.9642], ["N", 0.0342, 0.5437, 0.6], ["La", 0.13, 0.3637, 0.6905], ["O", 0.1475, 0.7924, 0.728], ["O", 0.5173, 0.0044, 0.965], ["La", 0.4859, 0.2184, 0.8726], ["O", 0.9904, 0.9946, 0.9656], ["O", 0.6539, 0.0174, 0.7788], ["O", 0.0069, 0.9178, 0.6589], ["O", 0.3273, 0.1714, 0.598], ["La", 0.4083, 0.948, 0.7446], ["La", 0.3588, 0.5257, 0.6247], ["N", 0.1887, 0.7649, 0.9034], ["N", 0.6736, 0.3197, 0.8353], ["O", 0.9777, 0.2894, 0.8491], ["O", 0.6061, 0.9482, 0.8409], ["N", 0.3249, 0.3207, 0.6575], ["N", 0.2735, 0.8901, 0.6706], ["O", 0.662, 0.8278, 0.5962], ["O", 0.9542, 0.1821, 0.6596], ["La", 0.3981, 0.7726, 0.6845], ["O", 0.1595, 0.8113, 0.9663], ["La", 0.164, 0.7777, 0.8101], ["La", 0.6489, 0.9864, 0.628], ["La", 0.3354, 0.5911, 0.9357], ["N", 0.7641, 0.5267, 0.6571], ["O", 0.3237, 0.966, 0.8466], ["O", 0.335, 0.5855, 0.7213], ["La", 0.1098, 0.1306, 0.6277], ["La", 0.523, 0.3949, 0.9385], ["N", 0.0824, 0.1209, 0.7205], ["O", 0.6325, 0.652, 0.8292], ["N", 0.1347, 0.3821, 0.966]]}, "structure_after_r2scan": {"lattice_angstrom": [[9.228, 5.328, 0.0], [-9.228, 5.328, 0.0], [0.0, 0.0, 48.682]], "sites_fractional": [["Si", 0.0075, 0.506, 0.5663], ["Si", 0.1661, 0.8413, 0.5621], ["Si", 0.9897, 0.992, 0.5627], ["Si", 0.1603, 0.3264, 0.5653], ["Si", 0.3337, 0.6662, 0.5563], ["Si", 0.3315, 0.1654, 0.5644], ["Si", 0.5104, 0.4966, 0.5669], ["Si", 0.668, 0.8319, 0.5628], ["Si", 0.4958, 0.9996, 0.5639], ["Si", 0.6708, 0.3311, 0.5636], ["Si", 0.8348, 0.6648, 0.5545], ["Si", 0.8309, 0.164, 0.5646], ["C", 0.1686, 0.6712, 0.5501], ["C", 0.3338, 0.0023, 0.5496], ["C", 0.1625, 0.1624, 0.5511], ["C", 0.335, 0.4966, 0.5529], ["C", 0.5011, 0.8336, 0.55], ["C", 0.5017, 0.3312, 0.551], ["C", 0.6664, 0.6647, 0.5497], ["C", 0.8299, 0.9993, 0.5494], ["C", 0.6655, 0.1635, 0.5504], ["C", 0.8372, 0.4988, 0.5502], ["C", 0.9987, 0.8326, 0.548], ["C", 0.9994, 0.3341, 0.5516], ["Si", 0.1668, 0.6674, 0.5109], ["Si", 0.3342, 0.0013, 0.5114], ["Si", 0.1652, 0.1658, 0.5121], ["Si", 0.3334, 0.4983, 0.5118], ["Si", 0.5007, 0.8347, 0.5108], ["Si", 0.5001, 0.3324, 0.5122], ["Si", 0.6661, 0.666, 0.5106], ["Si", 0.8329, 0.0007, 0.5114], ["Si", 0.6658, 0.1657, 0.5119], ["Si", 0.8339, 0.4986, 0.5108], ["Si", 0.0003, 0.8342, 0.5098], ["Si", 0.9995, 0.333, 0.5125], ["C", 0.1667, 0.5, 0.4984], ["C", 0.3333, 0.8333, 0.4984], ["C", 0.1667, 1.0, 0.4984], ["C", 0.3333, 0.3333, 0.4984], ["C", 0.5, 0.6667, 0.4984], ["C", 0.5, 0.1667, 0.4984], ["C", 0.6667, 0.5, 0.4984], ["C", 0.8333, 0.8333, 0.4984], ["C", 0.6667, 1.0, 0.4984], ["C", 0.8333, 0.3333, 0.4984], ["C", 0.0, 0.6667, 0.4984], ["C", 0.0, 0.1667, 0.4984], ["Si", 0.1667, 0.5, 0.4595], ["Si", 0.3333, 0.8333, 0.4595], ["Si", 0.1667, 1.0, 0.4595], ["Si", 0.3333, 0.3333, 0.4595], ["Si", 0.5, 0.6667, 0.4595], ["Si", 0.5, 0.1667, 0.4595], ["Si", 0.6667, 0.5, 0.4595], ["Si", 0.8333, 0.8333, 0.4595], ["Si", 0.6667, 1.0, 0.4595], ["Si", 0.8333, 0.3333, 0.4595], ["Si", 0.0, 0.6667, 0.4595], ["Si", 0.0, 0.1667, 0.4595], ["C", 0.1667, 0.6667, 0.4465], ["C", 0.3333, 0.0, 0.4465], ["C", 0.1667, 0.1667, 0.4465], ["C", 0.3333, 0.5, 0.4465], ["C", 0.5, 0.8333, 0.4465], ["C", 0.5, 0.3333, 0.4465], ["C", 0.6667, 0.6667, 0.4465], ["C", 0.8333, 0.0, 0.4465], ["C", 0.6667, 0.1667, 0.4465], ["C", 0.8333, 0.5, 0.4465], ["C", 0.0, 0.8333, 0.4465], ["C", 0.0, 0.3333, 0.4465], ["Si", 0.1667, 0.6667, 0.4077], ["Si", 0.3333, 0.0, 0.4077], ["Si", 0.1667, 0.1667, 0.4077], ["Si", 0.3333, 0.5, 0.4077], ["Si", 0.5, 0.8333, 0.4077], ["Si", 0.5, 0.3333, 0.4077], ["Si", 0.6667, 0.6667, 0.4077], ["Si", 0.8333, 0.0, 0.4077], ["Si", 0.6667, 0.1667, 0.4077], ["Si", 0.8333, 0.5, 0.4077], ["Si", 0.0, 0.8333, 0.4077], ["Si", 0.0, 0.3333, 0.4077], ["C", 1.0, 0.5, 0.3949], ["C", 0.1667, 0.8333, 0.3949], ["C", 0.0, 0.0, 0.3949], ["C", 0.1667, 0.3333, 0.3949], ["C", 0.3333, 0.6667, 0.3949], ["C", 0.3333, 0.1667, 0.3949], ["C", 0.5, 0.5, 0.3949], ["C", 0.6667, 0.8333, 0.3949], ["C", 0.5, 1.0, 0.3949], ["C", 0.6667, 0.3333, 0.3949], ["C", 0.8333, 0.6667, 0.3949], ["C", 0.8333, 0.1667, 0.3949], ["Si", 1.0, 0.5, 0.356], ["Si", 0.1667, 0.8333, 0.356], ["Si", 0.0, 0.0, 0.356], ["Si", 0.1667, 0.3333, 0.356], ["Si", 0.3333, 0.6667, 0.356], ["Si", 0.3333, 0.1667, 0.356], ["Si", 0.5, 0.5, 0.356], ["Si", 0.6667, 0.8333, 0.356], ["Si", 0.5, 1.0, 0.356], ["Si", 0.6667, 0.3333, 0.356], ["Si", 0.8333, 0.6667, 0.356], ["Si", 0.8333, 0.1667, 0.356], ["C", 0.1667, 0.6667, 0.3431], ["C", 0.3333, 0.0, 0.3431], ["C", 0.1667, 0.1667, 0.3431], ["C", 0.3333, 0.5, 0.3431], ["C", 0.5, 0.8333, 0.3431], ["C", 0.5, 0.3333, 0.3431], ["C", 0.6667, 0.6667, 0.3431], ["C", 0.8333, 0.0, 0.3431], ["C", 0.6667, 0.1667, 0.3431], ["C", 0.8333, 0.5, 0.3431], ["C", 0.0, 0.8333, 0.3431], ["C", 0.0, 0.3333, 0.3431], ["H", 0.1667, 0.6667, 0.3211], ["H", 0.3333, 0.0, 0.3211], ["H", 0.1667, 0.1667, 0.3211], ["H", 0.3333, 0.5, 0.3211], ["H", 0.5, 0.8333, 0.3211], ["H", 0.5, 0.3333, 0.3211], ["H", 0.6667, 0.6667, 0.3211], ["H", 0.8333, 0.0, 0.3211], ["H", 0.6667, 0.1667, 0.3211], ["H", 0.8333, 0.5, 0.3211], ["H", 0.0, 0.8333, 0.3211], ["H", 0.0, 0.3333, 0.3211], ["Si", 0.0197, 0.5026, 0.0022], ["Si", 0.1653, 0.8322, 0.0001], ["Si", 0.999, 0.9967, 0.9987], ["Si", 0.1645, 0.3359, 0.0005], ["Si", 0.3135, 0.6519, 0.0021], ["Si", 0.3342, 0.1695, 0.9975], ["Si", 0.5003, 0.5156, 0.9984], ["Si", 0.6636, 0.8276, 0.0049], ["Si", 0.5036, 0.9997, 0.9984], ["Si", 0.6718, 0.3335, 0.9986], ["Si", 0.8345, 0.6656, 0.9993], ["Si", 0.8365, 0.1721, 0.9994], ["C", 0.1665, 0.6735, 0.0159], ["C", 0.3354, 0.0023, 0.011], ["C", 0.1659, 0.1664, 0.0111], ["C", 0.3312, 0.498, 0.0142], ["C", 0.4921, 0.8265, 0.0116], ["C", 0.5025, 0.3396, 0.0099], ["C", 0.67, 0.6646, 0.0142], ["C", 0.831, 0.9997, 0.0116], ["C", 0.665, 0.1661, 0.0129], ["C", 0.8409, 0.5, 0.0112], ["C", 0.9993, 0.8332, 0.0127], ["C", 0.0016, 0.3326, 0.0151], ["Si", 0.1665, 0.6679, 0.0532], ["Si", 0.3341, 0.0011, 0.0507], ["Si", 0.1668, 0.167, 0.0509], ["Si", 0.3329, 0.4994, 0.0522], ["Si", 0.4977, 0.8313, 0.0517], ["Si", 0.5003, 0.3345, 0.0503], ["Si", 0.6675, 0.6664, 0.0524], ["Si", 0.8321, 0.0001, 0.0515], ["Si", 0.6666, 0.167, 0.0513], ["Si", 0.8355, 0.5, 0.0511], ["Si", 0.9999, 0.8333, 0.0514], ["Si", 0.9992, 0.3327, 0.0526], ["C", 0.1667, 0.5, 0.0645], ["C", 0.3333, 0.8333, 0.0645], ["C", 0.1667, 1.0, 0.0645], ["C", 0.3333, 0.3333, 0.0645], ["C", 0.5, 0.6667, 0.0645], ["C", 0.5, 0.1667, 0.0645], ["C", 0.6667, 0.5, 0.0645], ["C", 0.8333, 0.8333, 0.0645], ["C", 0.6667, 1.0, 0.0645], ["C", 0.8333, 0.3333, 0.0645], ["C", 0.0, 0.6667, 0.0645], ["C", 0.0, 0.1667, 0.0645], ["Si", 0.1667, 0.5, 0.1034], ["Si", 0.3333, 0.8333, 0.1034], ["Si", 0.1667, 1.0, 0.1034], ["Si", 0.3333, 0.3333, 0.1034], ["Si", 0.5, 0.6667, 0.1034], ["Si", 0.5, 0.1667, 0.1034], ["Si", 0.6667, 0.5, 0.1034], ["Si", 0.8333, 0.8333, 0.1034], ["Si", 0.6667, 1.0, 0.1034], ["Si", 0.8333, 0.3333, 0.1034], ["Si", 0.0, 0.6667, 0.1034], ["Si", 0.0, 0.1667, 0.1034], ["C", 0.1667, 0.6667, 0.1164], ["C", 0.3333, 0.0, 0.1164], ["C", 0.1667, 0.1667, 0.1164], ["C", 0.3333, 0.5, 0.1164], ["C", 0.5, 0.8333, 0.1164], ["C", 0.5, 0.3333, 0.1164], ["C", 0.6667, 0.6667, 0.1164], ["C", 0.8333, 0.0, 0.1164], ["C", 0.6667, 0.1667, 0.1164], ["C", 0.8333, 0.5, 0.1164], ["C", 0.0, 0.8333, 0.1164], ["C", 0.0, 0.3333, 0.1164], ["Si", 0.1667, 0.6667, 0.1552], ["Si", 0.3333, 0.0, 0.1552], ["Si", 0.1667, 0.1667, 0.1552], ["Si", 0.3333, 0.5, 0.1552], ["Si", 0.5, 0.8333, 0.1552], ["Si", 0.5, 0.3333, 0.1552], ["Si", 0.6667, 0.6667, 0.1552], ["Si", 0.8333, 0.0, 0.1552], ["Si", 0.6667, 0.1667, 0.1552], ["Si", 0.8333, 0.5, 0.1552], ["Si", 0.0, 0.8333, 0.1552], ["Si", 0.0, 0.3333, 0.1552], ["C", 1.0, 0.5, 0.168], ["C", 0.1667, 0.8333, 0.168], ["C", 0.0, 0.0, 0.168], ["C", 0.1667, 0.3333, 0.168], ["C", 0.3333, 0.6667, 0.168], ["C", 0.3333, 0.1667, 0.168], ["C", 0.5, 0.5, 0.168], ["C", 0.6667, 0.8333, 0.168], ["C", 0.5, 1.0, 0.168], ["C", 0.6667, 0.3333, 0.168], ["C", 0.8333, 0.6667, 0.168], ["C", 0.8333, 0.1667, 0.168], ["Si", 1.0, 0.5, 0.2069], ["Si", 0.1667, 0.8333, 0.2069], ["Si", 0.0, 0.0, 0.2069], ["Si", 0.1667, 0.3333, 0.2069], ["Si", 0.3333, 0.6667, 0.2069], ["Si", 0.3333, 0.1667, 0.2069], ["Si", 0.5, 0.5, 0.2069], ["Si", 0.6667, 0.8333, 0.2069], ["Si", 0.5, 1.0, 0.2069], ["Si", 0.6667, 0.3333, 0.2069], ["Si", 0.8333, 0.6667, 0.2069], ["Si", 0.8333, 0.1667, 0.2069], ["C", 0.1667, 0.6667, 0.2198], ["C", 0.3333, 0.0, 0.2198], ["C", 0.1667, 0.1667, 0.2198], ["C", 0.3333, 0.5, 0.2198], ["C", 0.5, 0.8333, 0.2198], ["C", 0.5, 0.3333, 0.2198], ["C", 0.6667, 0.6667, 0.2198], ["C", 0.8333, 0.0, 0.2198], ["C", 0.6667, 0.1667, 0.2198], ["C", 0.8333, 0.5, 0.2198], ["C", 0.0, 0.8333, 0.2198], ["C", 0.0, 0.3333, 0.2198], ["H", 0.1667, 0.6667, 0.2418], ["H", 0.3333, 0.0, 0.2418], ["H", 0.1667, 0.1667, 0.2418], ["H", 0.3333, 0.5, 0.2418], ["H", 0.5, 0.8333, 0.2418], ["H", 0.5, 0.3333, 0.2418], ["H", 0.6667, 0.6667, 0.2418], ["H", 0.8333, 0.0, 0.2418], ["H", 0.6667, 0.1667, 0.2418], ["H", 0.8333, 0.5, 0.2418], ["H", 0.0, 0.8333, 0.2418], ["H", 0.0, 0.3333, 0.2418], ["La", 0.328, 0.9673, 0.9333], ["O", 0.5558, 0.7282, 0.9036], ["O", 0.3262, 0.3901, 0.9165], ["O", 0.9053, 0.3979, 0.9124], ["La", 0.2103, 0.7557, 0.6263], ["O", 0.9257, 0.6395, 0.8439], ["La", 0.0683, 0.8692, 0.8755], ["N", 0.9726, 0.9777, 0.7821], ["O", 0.685, 0.3331, 0.965], ["La", 0.217, 0.1187, 0.7656], ["N", 0.8663, 0.0587, 0.9174], ["La", 0.5249, 0.2716, 0.6292], ["O", 0.6974, 0.3382, 0.5963], ["O", 0.3202, 0.3524, 0.7838], ["N", 0.9478, 0.5968, 0.7813], ["O", 0.1847, 0.5871, 0.8423], ["La", 0.015, 0.675, 0.6836], ["La", 0.2612, 0.0662, 0.6915], ["O", 0.6486, 0.1599, 0.6528], ["La", 0.8493, 0.9221, 0.6871], ["O", 0.8564, 0.8859, 0.8563], ["O", 0.2639, 0.6289, 0.7804], ["O", 0.8804, 0.736, 0.9084], ["O", 0.8236, 0.7004, 0.7087], ["La", 0.9236, 0.769, 0.7526], ["La", 0.7323, 0.4949, 0.8091], ["O", 0.6129, 0.9465, 0.7083], ["O", 0.0031, 0.3063, 0.7803], ["La", 0.1533, 0.3803, 0.8163], ["La", 0.7701, 0.8284, 0.9389], ["La", 0.6058, 0.5261, 0.6874], ["N", 0.1143, 0.5156, 0.6655], ["N", 0.1511, 0.5216, 0.9721], ["O", 0.4099, 0.7389, 0.6347], ["N", 0.6406, 0.7199, 0.6609], ["O", 0.2251, 0.0683, 0.9023], ["La", 0.9466, 0.4546, 0.8667], ["La", 0.9045, 0.3574, 0.632], ["O", 0.4837, 0.9864, 0.5971], ["La", 0.4395, 0.5732, 0.7632], ["O", 0.1501, 0.8616, 0.5941], ["La", 0.771, 0.6876, 0.6244], ["La", 0.7432, 0.8428, 0.8108], ["O", 0.1594, 0.3185, 0.5989], ["O", 0.826, 0.6637, 0.966], ["La", 0.7994, 0.0562, 0.8714], ["La", 0.5333, 0.047, 0.8117], ["O", 0.3078, 0.96, 0.782], ["La", 0.872, 0.0981, 0.7555], ["La", 0.6679, 0.1782, 0.6997], ["N", 0.4396, 0.1149, 0.7245], ["La", 0.0525, 0.5055, 0.7513], ["N", 0.536, 0.5011, 0.6012], ["La", 0.1168, 0.1804, 0.932], ["La", 0.3866, 0.7975, 0.8725], ["La", 0.7367, 0.1762, 0.9343], ["La", 0.9837, 0.6172, 0.9358], ["La", 0.6755, 0.6384, 0.8751], ["O", 0.6866, 0.663, 0.7729], ["O", 0.3306, 0.1726, 0.9634], ["O", 0.6142, 0.4154, 0.8954], ["O", 0.9584, 0.9578, 0.595], ["N", 0.5391, 0.0587, 0.9003], ["O", 0.8244, 0.1537, 0.5979], ["O", 0.9056, 0.2866, 0.7211], ["N", 0.5054, 0.5683, 0.9647], ["N", 0.0318, 0.5346, 0.6002], ["La", 0.121, 0.3302, 0.6915], ["O", 0.1254, 0.7359, 0.7292], ["O", 0.5216, 0.9967, 0.9651], ["La", 0.4805, 0.1974, 0.8723], ["O", 0.9921, 0.9903, 0.9654], ["O", 0.6344, 0.9635, 0.7777], ["O", 0.9902, 0.8714, 0.6561], ["O", 0.3273, 0.1661, 0.5977], ["La", 0.3891, 0.8981, 0.7434], ["La", 0.3523, 0.4958, 0.6268], ["N", 0.1863, 0.7506, 0.9042], ["N", 0.6492, 0.2722, 0.8344], ["O", 0.9849, 0.2691, 0.8507], ["O", 0.5941, 0.9127, 0.8404], ["N", 0.3314, 0.2994, 0.6595], ["N", 0.2704, 0.8602, 0.6732], ["O", 0.6607, 0.817, 0.5956], ["O", 0.9532, 0.1448, 0.6591], ["La", 0.3978, 0.736, 0.6831], ["O", 0.16, 0.8073, 0.967], ["La", 0.1486, 0.7376, 0.8108], ["La", 0.6397, 0.9629, 0.6275], ["La", 0.3411, 0.5853, 0.9343], ["N", 0.7503, 0.4964, 0.6566], ["O", 0.3107, 0.9341, 0.8464], ["O", 0.3409, 0.5489, 0.7194], ["La", 0.1085, 0.099, 0.6279], ["La", 0.5265, 0.391, 0.9394], ["N", 0.0661, 0.0692, 0.7206], ["O", 0.6157, 0.6082, 0.8301], ["N", 0.1519, 0.3904, 0.9662]]}, "definitions": "The barrier for holes is the channel's valence edge less the insulator's, and that for electrons is the insulator's conduction edge less the channel's. By our own rule, the glass's valence edge passes over one filled level for every 20 anions, which in oxides usually puts it 0.2 to 0.7 eV under the highest, and with nitrogen can put it further. Its conduction edge passes over up to as many empty levels that are spread over fewer than ten atoms.", "run_times": ["r²SCAN and HSE06 on the channel's crystal (8 atoms): 8 s on 16 vCPUs (Intel Xeon).", "melt, quench and vibrations of the glass with PET-MAD, 6 runs (92 atoms): 809 to 1,671 s each on 4 vCPUs (AMD EPYC, Intel Xeon).", "r²SCAN relaxation of the glass in the DFT code, 6 runs (92 atoms): 412 to 1,314 s each on 16 vCPUs (AMD EPYC).", "levels of the glass in the DFT code, once with HSE06 and twice with dielectric-dependent PBE0, 6 runs (92 atoms): 327 to 481 s each on 16 vCPUs (AMD EPYC).", "melt and quench of the insulator on the channel with PET-MAD, 10 runs (266 atoms): 632 to 1,019 s each on 16 vCPUs (AMD EPYC, Intel Xeon).", "r²SCAN relaxation of the stack in the DFT code, 10 runs (362 atoms): 294 to 663 s each on 16 vCPUs (AMD EPYC, Intel Xeon)."]}